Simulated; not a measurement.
{"step": "SiBrCl2* → SiCl2* + Br*", "face": "tetragonal WSi₂(112)", "about": "Part of a network of reactions for the thermal atomic layer deposition of WSi2 on itself. The slab was cut from the crystal at rev-vdW-DF2's lattice (a = 3.226, c = 7.858 Å), and is 8.4 Å thick, with its lowest 57% of atoms held and Si outermost. In rev-vdW-DF2 it had the lowest surface energy of 19 endings of 9 low-index faces that aren't polar, each in its smallest cell, at chemical potentials midway between those of the film's equilibria with its two neighbouring solids. In rev-vdW-DF2's tests of this slab with Cl, CO and an adatom, a finer k-mesh than the energies' moved an energy of adsorption by up to 0.005 eV (0.3%), a wider cell (where the site was the same) by 0.04 eV (2.4%), and more held layers by 0.09 eV (5.5%), where the percentages are of those energies' mean size. Its outer atoms shift off their symmetric places, in patterns that lie within 0.02 eV a cell of one another. The film is taken to be this form of the crystal, though it may grow in another, or be amorphous.", "method": "Plane-wave PAW DFT in our DFT code. rev-vdW-DF2 made the structures and vibrations, from starts that learned potentials proposed, and r²SCAN+rVV10, optB88-vdW and RPBE are single points on those structures. optB88-vdW is close kin to rev-vdW-DF2, so their agreement shows little, and RPBE has no dispersion, so it binds large fragments too weakly. A star marks what is adsorbed. Each fragment is alone in its cell on a clean face, where a film that grows is crowded and rough. Energies are electronic, with no zero-point energy unless they say so. The slab is W24Si60, with its lowest 48 atoms held, in a cell of 1.24 nm² by 25 Å, with a dipole correction. Its k-mesh is 2×2 shifted for structures and 3×3 for energies, which are extrapolated from a Gaussian smearing of 0.2 eV. Each energy had a search for lower electronic states. rev-vdW-DF2's also tested for a magnet, and the other methods have spin only where it found one. Wavenumbers are with the slab held still, so by the reduced mass the stretch of a bond to one of its atoms is too low, by up to about half where that atom is much the lighter. Reactants and products are each at their lowest found, and apart, from runs that aren't among those timed here. Atoms count as bonded within 1.22 times the sum of their covalent radii plus 0.1 Å, and hollows of different stacking aren't told apart.", "search": "The learned potential PET-MAD began 18 scans and 40 guesses with the bonds half made, and refined the lowest, which it also tried at 24 other places. Another learned potential climbed from 32 copies of the lowest tops. DFT tried 2 of the lowest paths, and a lower one may exist. Moves between sites and conformers are taken to be faster than the step. One calculator jumped between all these structures, which is the likely cause of any warning on its trajectory's energy.", "known_errors": ["Against 15 barriers of small molecules on Ru, Rh, Ir and NiAl, derived from measurements (three are those of functionals that match molecular beams, one of them RPBE), the mean absolute error was 0.41 eV (46% of the mean size) in rev-vdW-DF2, 0.50 (55%) in r²SCAN+rVV10, 0.35 (39%) in optB88-vdW and 0.16 (18%) in RPBE. On average rev-vdW-DF2 put the 7 from the gas 0.56 eV (77%) too low, the 5 splittings on the surface 0.29 eV (31%) too low and the 3 recombinations 0.28 eV (22%) too high. In rev-vdW-DF2, 29 differences between them of over 0.2 eV (0.87 on average) were 58% off, and 86% had the right sign. So rev-vdW-DF2 missed our pass mark (0.2 eV and 25%, with differences under 50% off and 85% right in sign). RPBE met it. Trends between faces are barely tested. No measured case had a halogen, a precursor or a large ligand, or was on Mo or a silicide.", "A random 162 steps were searched again on PET-MAD alone, about three times as hard and from another seed. In rev-vdW-DF2 its top was over 0.1 eV lower (about 14% of a typical barrier) in 24, and that much higher in 11. Only 10 of the lower ones were converged saddles that lead to the products, and those were at most 0.5 eV lower.", "As a test of the program alone, VASP made r²SCAN+rVV10 single points on the same structures for 1099 steps of smaller fragments without spin. Its barriers differed from our DFT code's by a mean 0.004 eV (0.6% of their mean size), and by at most 0.03."], "outcome": "The top is a saddle that was converged on DFT's forces, with a negative curvature along its mode. DFT relaxations from its two sides gave the structures before and after it. Those could stop at 0.05 eV/Å, so either may be a shelf and no true minimum. The saddle's mode hardly changes the reacting Si–Br distance, so it's mainly another motion, such as a turn, a slide or an approach to the slab.", "top_above_the_reactants_eV": {"rev-vdW-DF2": 0.16, "r²SCAN+rVV10": 0.18, "optB88-vdW": 0.28, "RPBE": 0.53, "range": "0.37 eV, 129% of their mean size (0.12 eV without RPBE)"}, "reaction_energy_eV": {"rev-vdW-DF2": -0.44, "r²SCAN+rVV10": -0.51, "optB88-vdW": -0.37, "RPBE": -0.25, "range": "0.26 eV, 66% of their mean size (0.14 eV without RPBE)", "signs": "agree"}, "rates": {"about": "By transition-state theory, at kT/h over the highest in free energy of the top and the two sides, with no tunnelling, diffusion or count of equivalent paths. Where two fragments meet, a constant is per site, and is to be multiplied by both coverages. The adsorbate's atoms vibrate harmonically on a rigid slab, with imaginary modes and those under 50 cm⁻¹ raised to that, which understates the entropy of what is loosely bound.", "°C": [200, 300, 400], "forward": {"rev-vdW-DF2_zero_point_change_to_the_top_eV": -0.02, "rev-vdW-DF2_prefactor_over_the_top_at_300_°C_per_s": "1.0e+12", "log10_rate_constant_per_s": {"rev-vdW-DF2": [10.5, 10.8, 11.0], "r²SCAN+rVV10": [10.3, 10.6, 10.8], "optB88-vdW": [9.1, 9.6, 10.0], "RPBE": [6.5, 7.5, 8.2], "range": [4.0, 3.3, 2.8], "range_without_RPBE": [1.4, 1.2, 1.0]}}, "backward": {"rev-vdW-DF2_zero_point_change_to_the_top_eV": -0.01, "rev-vdW-DF2_prefactor_over_the_top_at_300_°C_per_s": "9.1e+11", "log10_rate_constant_per_s": {"rev-vdW-DF2": [5.7, 6.8, 7.6], "r²SCAN+rVV10": [4.7, 6.0, 6.9], "optB88-vdW": [5.1, 6.3, 7.1], "RPBE": [3.7, 5.2, 6.2], "range": [2.0, 1.6, 1.4], "range_without_RPBE": [1.0, 0.8, 0.7]}}}, "in_rev-vdW-DF2": {"apart": {"SiBrCl2*": "Si to 1 Si", "Br*": "Br to 1 Si", "SiCl2*": "Si to 1 Si and 1 W"}, "along_the_path": {"before": {"eV_against_the_top_on_the_structures_mesh": 0.0, "parting_Si2–Br4_Å": 2.34, "bonded": "Cl to 1 Si; Si to 1 Si and 1 W; Br to 1 Si"}, "top": {"eV_against_the_top_on_the_structures_mesh": 0.0, "parting_Si2–Br4_Å": 2.38, "bonded": "Cl to 1 Si; Si to 1 Si and 1 W; Br to 1 Si"}, "after": {"eV_against_the_top_on_the_structures_mesh": -0.53, "parting_Si2–Br4_Å": 3.43, "bonded": "Si to 1 Si and 1 W; Br to 1 Si"}}, "at_the_top": {"bonds_to_the_slab_Å": {"Cl1–Si(s)": [2.59], "Si2–W(s)": [2.48], "Si2–Si(s)": [2.76], "Br4–Si(s)": [2.72]}, "own_bonds_Å": {"Cl1–Si2": 2.21, "Si2–Cl3": 2.09, "Si2–Br4": 2.38}, "bader_charge_e": -0.44, "bader_charges_e": {"Cl1": -0.68, "Si2": 1.52, "Cl3": -0.73, "Br4": -0.55}, "work_function_eV": {"clean": 4.63, "with_it": 4.64}, "d_band_centre_of_the_bonded_atoms_when_clean_eV": -0.31, "largest_move_of_a_slab_atom_Å": 0.35, "wavenumbers_cm-1": "6i 37 50 93 107 133 139 159 224 337 376 491", "structure_Å": "Cl1 0.00 0.00 2.35; Si2 0.26 1.97 1.38; Cl3 -1.28 2.96 2.39; Br4 2.11 2.83 2.60; Si(s) -0.72 -0.12 -0.13; W(s) 0.56 1.84 -1.08; Si(s) 2.67 3.20 -0.04"}}, "run_times": ["a search for a fragment's poses with the learned potential PET-MAD (88 atoms): 503 s on 16 vCPUs (AMD EPYC).", "a search for a step's saddles with the learned potential PET-MAD (88 atoms): 357 s on 16 vCPUs (AMD EPYC).", "rev-vdW-DF2 search for a saddle and its ends in our DFT code, with the learned potential PET-MAD choosing the steps (88 atoms): 641 s on 16 vCPUs (Intel Xeon).", "rev-vdW-DF2 relaxation of a slab in our DFT code (84 atoms): 26 s on 16 vCPUs (AMD EPYC).", "rev-vdW-DF2 single point on a slab in our DFT code, with a search for lower electronic states, 3 runs (84 to 88 atoms): 16 to 241 s each on 16 vCPUs (AMD EPYC, Intel Xeon).", "r²SCAN+rVV10 single point on a slab in our DFT code, with a search for lower electronic states, 2 runs (84 to 88 atoms): 82 to 101 s each on 16 vCPUs (AMD EPYC).", "optB88-vdW single point on a slab in our DFT code, with a search for lower electronic states, 2 runs (84 to 88 atoms): 29 to 46 s each on 16 vCPUs (AMD EPYC).", "RPBE single point on a slab in our DFT code, with a search for lower electronic states, 2 runs (84 to 88 atoms): 19 to 23 s each on 16 vCPUs (AMD EPYC).", "searches for saddles and their ends with a learned potential, and not DFT (88 atoms): 19 s on one shared H100.", "rev-vdW-DF2 force constants of an adsorbate by finite differences in our DFT code (88 atoms): 380 s on 16 vCPUs (Intel Xeon)."]}